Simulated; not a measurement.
{"formula": "Rb6Co3Cl14", "space_group": "P1", "property": "Bader charges", "method": {"name": "r²SCAN+U+rVV10 (U = 2.3 eV on Co), with Bader's analysis of the density", "program": "our DFT code", "known_error": "In our tests on over 100 crystals, our DFT code's and VASP's mean charges of an element differed by 0.01 e in the median, and by about 0.3 e at most, in perchlorates, where our DFT code's match a calculation with all the electrons."}, "notes": ["Sites are numbered by element in the order of the structure's list, and are given only where an element's atoms differ by 0.05 e or more.", "A Bader charge is not an oxidation state: in a salt it's usually smaller, and in an alloy it also counts how the atoms share the space.", "Our own script averages the atoms' charges, and gives any maximum of the density on a bond between two like atoms of a non-metal or metalloid to those atoms.", "The remaining notes are on the crystal's structure and ground state.", "In our tests on five chlorides and bromides, the gap in r²SCAN with a U was up to 1.5 eV too narrow.", "r²SCAN+U+rVV10 can choose the wrong magnetic order, or give one to a crystal that really has none.", "With a U, an order of the d orbitals can distort a crystal far more than it really does."], "caution": "The crystal's structure or ground state is in some doubt; see the notes after the results.", "values": {"mean_charges_e": {"Rb": 0.87, "Co": 1.36, "Cl": -0.66}, "charges_of_unlike_sites_e": {"Co1": 1.22, "Co2": 1.39, "Co3": 1.47, "Cl1": -0.74, "Cl2": -0.73, "Cl3": -0.74, "Cl4": -0.61, "Cl5": -0.7, "Cl6": -0.68, "Cl7": -0.67, "Cl8": -0.73, "Cl9": -0.55, "Cl10": -0.57, "Cl11": -0.57, "Cl12": -0.69, "Cl13": -0.66, "Cl14": -0.66}, "mean_basin_volumes_Å3": {"Rb": 27.3, "Co": 11.2, "Cl": 33.9}}, "structure": {"cell": {"a": 6.091, "b": 11.355, "c": 11.444, "alpha": 60.49, "beta": 89.45, "gamma": 89.57}, "sites": [["Rb", "1a", 0, 0, 0], ["Rb", "1a", 0.002, 0.484, 0.4109], ["Rb", "1a", 0.0118, 0.8932, 0.5122], ["Rb", "1a", 0.4586, 0.2648, 0.2721], ["Rb", "1a", 0.4619, 0.7576, 0.8718], ["Rb", "1a", 0.464, 0.3599, 0.7804], ["Co", "1a", 0.0294, 0.4606, 0.9767], ["Co", "1a", 0.5525, 0.7914, 0.3059], ["Co", "1a", 0.7221, 0.1262, 0.6412], ["Cl", "1a", 0.1417, 0.5973, 0.7593], ["Cl", "1a", 0.1434, 0.5444, 0.1113], ["Cl", "1a", 0.1469, 0.2428, 0.0551], ["Cl", "1a", 0.192, 0.7914, 0.301], ["Cl", "1a", 0.5023, 0.0531, 0.8446], ["Cl", "1a", 0.5021, 0.3254, 0.5167], ["Cl", "1a", 0.5034, 0.001, 0.5687], ["Cl", "1a", 0.6586, 0.459, 0.9781], ["Cl", "1a", 0.6613, 0.7133, 0.1762], ["Cl", "1a", 0.6621, 0.6658, 0.5123], ["Cl", "1a", 0.6685, 0.9954, 0.2408], ["Cl", "1a", 0.9414, 0.1969, 0.4394], ["Cl", "1a", 0.9418, 0.2527, 0.7115], ["Cl", "1a", 0.943, 0.9298, 0.7664]], "relaxed_in": "r²SCAN+U+rVV10 (U = 2.3 eV on Co)", "starting_structure": "a calculated one from the Alexandria database"}, "ground_state": {"method": "r²SCAN+U+rVV10", "program": "our DFT code", "energy_above_hull_meV_per_atom": 57, "magnetic_order": "ferrimagnetic", "kind_of_order_is_decided_in_this_method": false}, "notes_on_the_results": {"notes": ["The basins leave out 2% of the cell, where the density is under 0.001 electrons per bohr³.", "The remaining notes are on the crystal's structure and ground state.", "The crystal's relaxation began in space group P3 with 23 atoms in the primitive cell, and didn't keep that symmetry.", "The magnetic order is undecided, since the lowest states are too close to rank with confidence."]}, "run_times": {"this_property": ["Our DFT code, r²SCAN+U+rVV10 single point with Bader charges (23 atoms, 96 k-points, spin-polarised): 3.0 min on 16 vCPUs (Intel Xeon)."]}}